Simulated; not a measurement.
{"material": "amorphous SmYO₃ on 4H-SiC", "family": "amorphous insulators on GaN and silicon carbide", "design": {"channel": "4H-SiC", "host": "Y", "guest": "Sm", "share": 0.5, "nitrogen": 0}, "what": "one cell of amorphous SmYO₃", "formula": "Sm19Y19O57", "method": "Quenched from the melt with the learned potential PET-MAD, which also gave the vibrations, and relaxed with its cell in r²SCAN (our DFT code). The gap with vibrations is from one snapshot, so its difference from the gap at rest is noisy. A gap is at Γ. It passes over one filled level for every 20 anions, and up to as many empty ones that are spread over fewer than ten atoms. The optical permittivity is from r²SCAN in VASP.", "check_against_measurements": {"summary": "Barriers for holes were compared with 18 photoemission values from three groups, mostly of simple oxides on GaN. A change of insulator within one group's values was 0.63 eV off, against 1.03 eV for predicting no change, but among the metal oxides alone it was hardly better than predicting no change. Barriers for electrons failed the same check (1.6 eV off, no better than no change), and oxynitrides, the interface's own dipole and the other properties are unchecked.", "properties": {"barrier for holes": {"bar": "missed, with an error in a change of 0.63 eV, where 0.5 was allowed and predicting no change gives 1.03", "least_change_taken_as_resolved": "0.65 eV"}}, "failed": {"barrier for electrons": "an error in a change of 1.63 eV, against a bar of 0.50 and 1.60 for predicting no change"}}, "known_limit": "Against 12 measured cases on GaN and SiC, ten of this method's conduction edges were within about 0.8 eV, as often high as low. MgO's was about 3 eV too low, and that of an oxide of Al and Ti 1.5 eV too high. So a change in the barrier for electrons between insulators was no better than predicting none. Where our DFT code holds a lanthanide's 4f shell in the core, it uses pslibrary's PAW files with an added f projector. That projector was set by agreement with VASP, so a repeat in VASP isn't wholly independent.", "caveats": ["The learned potential treated Sm as Y. DFT has Sm with its 4f shell in the core, so the edges leave out any 4f levels.", "By our own rule, a cell is partly crystallised if its cations' strongest Bragg peak is over half a perfect crystal's. Glassy ones have 0.15 to 0.4 of it, and some lie between.", "The hybrid's gaps of these glasses can miss those of real films by about 2 eV either way. Silica's is 9.9 eV against a measured 8.9 (Afanas'ev and Stesmans, 2000), and MgO's barriers on GaN are 2.3 eV for holes and 0.1 for electrons, against a measured 1.2 and 2.8 (Supardan and colleagues, 2019)."], "quench_ps": 13.8, "partly_crystallised": false, "density_g_cm3": 5.737, "optical_permittivity_zz": 3.709, "gap_ev": {"r2scan": 3.531, "hse06": 4.469, "dielectric_dependent_pbe0": 5.368, "dielectric_dependent_pbe0_with_vibrations": 5.185}, "cations": {"Sm": {"anions_around": 6.158, "median_bond_angstrom": 2.341}, "Y": {"anions_around": 6.053, "median_bond_angstrom": 2.295}}, "largest_force_left_ev_angstrom": 0.043, "structure_from_learned_potential": {"lattice_angstrom": [[11.494, 0.0, 0.0], [0.0, 11.494, 0.0], [0.0, 0.0, 11.494]], "sites_fractional": [["O", 0.4079, 0.0564, 0.503], ["Sm", 0.58, 0.6682, 0.2934], ["O", 0.4605, 0.4752, 0.1788], ["O", 0.5148, 0.3756, 0.7324], ["Sm", 0.7347, 0.2116, 0.5435], ["O", 0.5266, 0.5585, 0.4358], ["O", 0.4838, 0.7432, 0.1411], ["O", 0.0171, 0.0698, 0.8809], ["O", 0.7047, 0.0835, 0.3919], ["O", 0.581, 0.3216, 0.4986], ["O", 0.6834, 0.8198, 0.338], ["O", 0.1316, 0.0256, 0.5992], ["O", 0.1954, 0.9206, 0.0904], ["Y", 0.865, 0.4867, 0.3274], ["Sm", 0.3848, 0.5982, 0.0551], ["Sm", 0.9381, 0.2469, 0.836], ["O", 0.2393, 0.6923, 0.1358], ["Y", 0.1862, 0.3983, 0.5048], ["O", 0.5868, 0.8786, 0.8337], ["O", 0.4173, 0.8027, 0.4105], ["Y", 0.0252, 0.1594, 0.5133], ["Sm", 0.8498, 0.1762, 0.2751], ["Sm", 0.2601, 0.9251, 0.5053], ["Y", 0.1457, 0.5913, 0.2662], ["O", 0.0751, 0.2845, 0.9687], ["Y", 0.8194, 0.9213, 0.4646], ["O", 0.8416, 0.8911, 0.8355], ["O", 0.2491, 0.6232, 0.8989], ["O", 0.4558, 0.9949, 0.2468], ["O", 0.9922, 0.6062, 0.6699], ["Y", 0.8586, 0.5074, 0.0457], ["Sm", 0.8561, 0.0058, 0.0072], ["O", 0.0059, 0.5805, 0.9347], ["Y", 0.6313, 0.4914, 0.5971], ["O", 0.7825, 0.1354, 0.869], ["O", 0.26, 0.1972, 0.1382], ["Y", 0.155, 0.4541, 0.9571], ["Y", 0.5943, 0.7598, 0.6918], ["O", 0.7337, 0.5844, 0.2187], ["O", 0.7709, 0.3514, 0.6796], ["O", 0.5047, 0.6293, 0.9093], ["O", 0.7831, 0.6762, 0.9899], ["Y", 0.0259, 0.7162, 0.492], ["Y", 0.0028, 0.951, 0.7273], ["O", 0.7628, 0.1314, 0.1238], ["O", 0.6106, 0.1549, 0.6903], ["Y", 0.4123, 0.3083, 0.0836], ["Sm", 0.5514, 0.9533, 0.4129], ["Y", 0.614, 0.7692, 0.9851], ["O", 0.8149, 0.373, 0.9193], ["O", 0.2089, 0.7565, 0.5878], ["Y", 0.3282, 0.1474, 0.3263], ["O", 0.4762, 0.6259, 0.6487], ["Sm", 0.054, 0.9345, 0.2597], ["Y", 0.3546, 0.6426, 0.5045], ["O", 0.2229, 0.9912, 0.3341], ["Sm", 0.8766, 0.7003, 0.812], ["O", 0.9065, 0.3545, 0.196], ["Sm", 0.4048, 0.5169, 0.791], ["Sm", 0.1477, 0.0897, 0.0175], ["O", 0.07, 0.8017, 0.8303], ["O", 0.2609, 0.5121, 0.6479], ["Sm", 0.7092, 0.0029, 0.7487], ["O", 0.0132, 0.1051, 0.149], ["Sm", 0.8249, 0.7608, 0.1915], ["Y", 0.6558, 0.2821, 0.8475], ["Sm", 0.5889, 0.0811, 0.1312], ["Sm", 0.0903, 0.2903, 0.1898], ["Sm", 0.1571, 0.6577, 0.7389], ["O", 0.2852, 0.513, 0.3852], ["O", 0.4828, 0.2352, 0.2484], ["O", 0.7014, 0.9085, 0.0852], ["O", 0.344, 0.418, 0.9457], ["Sm", 0.458, 0.2279, 0.6075], ["O", 0.9248, 0.8313, 0.5982], ["O", 0.1326, 0.2516, 0.3742], ["Y", 0.1041, 0.7576, 0.0127], ["O", 0.7253, 0.6344, 0.7156], ["O", 0.7827, 0.5297, 0.4894], ["O", 0.539, 0.2047, 0.9906], ["O", 0.3429, 0.293, 0.4705], ["Sm", 0.9129, 0.4485, 0.6004], ["O", 0.8737, 0.2946, 0.4404], ["O", 0.9612, 0.8605, 0.0992], ["O", 0.1787, 0.4491, 0.1396], ["O", 0.9658, 0.6078, 0.1931], ["Y", 0.3266, 0.848, 0.2247], ["O", 0.0353, 0.521, 0.4318], ["O", 0.949, 0.0448, 0.3776], ["Y", 0.4618, 0.3986, 0.3562], ["O", 0.6545, 0.9039, 0.5805], ["O", 0.927, 0.8078, 0.3501], ["O", 0.164, 0.7689, 0.3542], ["O", 0.0464, 0.3116, 0.6404], ["O", 0.8665, 0.0784, 0.6225]]}, "structure_after_r2scan": {"lattice_angstrom": [[11.781, 0.131, 0.07], [0.131, 11.658, 0.052], [0.07, 0.052, 11.504]], "sites_fractional": [["O", 0.406, 0.0565, 0.5068], ["Sm", 0.5863, 0.6629, 0.2987], ["O", 0.4611, 0.4646, 0.1772], ["O", 0.52, 0.3806, 0.7336], ["Sm", 0.73, 0.2115, 0.5406], ["O", 0.5161, 0.5497, 0.4353], ["O", 0.4864, 0.7416, 0.1451], ["O", 0.0186, 0.0734, 0.8779], ["O", 0.7062, 0.0786, 0.3891], ["O", 0.571, 0.3213, 0.4986], ["O", 0.6876, 0.8153, 0.3425], ["O", 0.125, 0.029, 0.6017], ["O", 0.201, 0.9187, 0.0884], ["Y", 0.87, 0.489, 0.3223], ["Sm", 0.3842, 0.5975, 0.0604], ["Sm", 0.942, 0.2539, 0.8333], ["O", 0.2402, 0.6975, 0.1441], ["Y", 0.1832, 0.3981, 0.5041], ["O", 0.5891, 0.8711, 0.8371], ["O", 0.4166, 0.7978, 0.4107], ["Y", 0.0201, 0.1621, 0.5145], ["Sm", 0.8529, 0.1781, 0.2713], ["Sm", 0.2592, 0.9246, 0.5118], ["Y", 0.1441, 0.5947, 0.2677], ["O", 0.0801, 0.2894, 0.9683], ["Y", 0.8227, 0.923, 0.4689], ["O", 0.8467, 0.8956, 0.8359], ["O", 0.2455, 0.6246, 0.9086], ["O", 0.4531, 0.9926, 0.2479], ["O", 0.9893, 0.6084, 0.6634], ["Y", 0.8613, 0.5091, 0.042], ["Sm", 0.8625, 0.0083, 0.0054], ["O", 0.0075, 0.5775, 0.9262], ["Y", 0.6242, 0.4897, 0.5918], ["O", 0.7846, 0.1421, 0.8654], ["O", 0.2632, 0.1974, 0.1398], ["Y", 0.1569, 0.4559, 0.9611], ["Y", 0.5935, 0.7556, 0.694], ["O", 0.7403, 0.5818, 0.2125], ["O", 0.7612, 0.3531, 0.6781], ["O", 0.5042, 0.6358, 0.9086], ["O", 0.7816, 0.6747, 0.9861], ["Y", 0.028, 0.7176, 0.4936], ["Y", 0.0008, 0.9531, 0.7277], ["O", 0.7618, 0.1315, 0.1214], ["O", 0.6077, 0.1587, 0.6932], ["Y", 0.4125, 0.3053, 0.0829], ["Sm", 0.5534, 0.9505, 0.4152], ["Y", 0.6145, 0.766, 0.9899], ["O", 0.8136, 0.379, 0.9183], ["O", 0.21, 0.7508, 0.5891], ["Y", 0.3309, 0.1434, 0.328], ["O", 0.4766, 0.6307, 0.6435], ["Sm", 0.0582, 0.9318, 0.2623], ["Y", 0.3515, 0.6389, 0.5031], ["O", 0.228, 0.9897, 0.3339], ["Sm", 0.8748, 0.7028, 0.8078], ["O", 0.9072, 0.3594, 0.1911], ["Sm", 0.4052, 0.5203, 0.7915], ["Sm", 0.1544, 0.091, 0.0123], ["O", 0.0741, 0.8073, 0.831], ["O", 0.2632, 0.5069, 0.6454], ["Sm", 0.7057, 0.0022, 0.7523], ["O", 0.0154, 0.106, 0.1461], ["Sm", 0.8275, 0.762, 0.1913], ["Y", 0.6606, 0.2873, 0.8455], ["Sm", 0.5891, 0.0784, 0.129], ["Sm", 0.0932, 0.2924, 0.1936], ["Sm", 0.1518, 0.6518, 0.7421], ["O", 0.2792, 0.5126, 0.3852], ["O", 0.4785, 0.231, 0.2491], ["O", 0.7037, 0.9058, 0.0821], ["O", 0.3411, 0.4151, 0.9469], ["Sm", 0.45, 0.2312, 0.6156], ["O", 0.9295, 0.8331, 0.6009], ["O", 0.1302, 0.2514, 0.3817], ["Y", 0.1136, 0.7629, 0.0119], ["O", 0.7246, 0.6315, 0.7068], ["O", 0.7696, 0.5234, 0.4769], ["O", 0.5406, 0.2082, 0.9869], ["O", 0.3376, 0.2914, 0.4672], ["Sm", 0.9032, 0.4524, 0.5983], ["O", 0.8751, 0.2965, 0.4407], ["O", 0.9688, 0.8587, 0.0974], ["O", 0.18, 0.4539, 0.1425], ["O", 0.9693, 0.6071, 0.1915], ["Y", 0.3302, 0.8481, 0.2286], ["O", 0.0324, 0.5236, 0.4297], ["O", 0.9501, 0.0452, 0.3807], ["Y", 0.4539, 0.3944, 0.3559], ["O", 0.658, 0.8987, 0.5851], ["O", 0.9282, 0.808, 0.3547], ["O", 0.163, 0.7699, 0.3594], ["O", 0.041, 0.3119, 0.6403], ["O", 0.864, 0.0744, 0.619]]}, "run_times": ["r²SCAN and HSE06 on the channel's crystal in our DFT code (8 atoms): 8 s on 16 vCPUs (Intel Xeon).", "melt, quench and vibrations of the glass with PET-MAD, 6 runs (95 atoms): 977 to 1,296 s each on 4 vCPUs (AMD EPYC, Intel Xeon).", "r²SCAN relaxation of the glass in our DFT code, 6 runs (95 atoms): 99 to 874 s each on 16 vCPUs (AMD EPYC, Intel Xeon).", "levels of the glass in our DFT code, once with HSE06 and twice with dielectric-dependent PBE0, 6 runs (95 atoms): 330 to 660 s each on 16 vCPUs (Intel Xeon).", "melt and quench of the insulator on the channel with PET-MAD, 10 runs (270 atoms): 1,157 to 1,485 s each on 16 vCPUs (AMD EPYC).", "r²SCAN relaxation of the stack in our DFT code, 10 runs (366 atoms): 312 to 832 s each on 16 vCPUs (Intel Xeon)."]}